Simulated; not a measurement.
{"formula": "Mg14InGa", "space_group": "P4/mmm", "property": "Bader charges", "method": {"name": "r²SCAN, with Bader's analysis of the density", "program": "our DFT code", "known_error": "In our tests on over 100 crystals, our DFT code's and VASP's mean charges of an element differed by 0.01 e in the median, and by about 0.3 e at most, in perchlorates, where our DFT code's match a calculation with all the electrons."}, "notes": ["Sites are numbered by element in the order of the structure's list, and are given only where an element's atoms differ by 0.05 e or more.", "A Bader charge is not an oxidation state: in a salt it's usually smaller, and in an alloy it also counts how the atoms share the space.", "Our own script averages the atoms' charges, and gives any maximum of the density on a bond between two like atoms of a non-metal or metalloid to those atoms.", "Electrons between the atoms, as in an electride, count as an atom's unless the density has a maximum there."], "structure": {"cell": {"a": 6.288, "c": 8.883}, "sites": [["Mg", "1a", 0, 0, 0], ["Mg", "1c", 0.5, 0.5, 0], ["Mg", "2e", 0, 0.5, 0.5], ["Mg", "2f", 0, 0.5, 0], ["Mg", "8r", 0.2534, 0.2534, 0.2582], ["In", "1b", 0, 0, 0.5], ["Ga", "1d", 0.5, 0.5, 0.5]], "relaxed_in": "r²SCAN", "starting_structure": "a calculated one from the Alexandria database"}, "values": {"mean_charges_e": {"Mg": 0.5, "In": -3.65, "Ga": -3.31}, "charges_of_unlike_sites_e": {"Mg1": -0.27, "Mg2": -0.15, "Mg3": 0.98, "Mg4": 0.42, "Mg5": 0.57}, "mean_basin_volumes_Å3": {"Mg": 17.4, "In": 57.4, "Ga": 50.6}}, "ground_state": {"method": "r²SCAN", "program": "our DFT code", "energy_above_hull_meV_per_atom": 26, "magnetic_order": "none"}, "run_times": {"this_property": ["Our DFT code, r²SCAN single point with Bader charges (16 atoms, 640 k-points): 34 s on 16 vCPUs (Intel Xeon)."]}}